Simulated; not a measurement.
{"formula": "Mn2IrSi", "space_group": "I-4m2", "property": "Bader charges", "method": {"name": "r²SCAN, with Bader's analysis of the density", "program": "our DFT code", "known_error": "In our tests on over 100 crystals, our DFT code's and VASP's mean charges of an element differed by 0.01 e in the median, and by about 0.3 e at most, in perchlorates, where our DFT code's match a calculation with all the electrons."}, "notes": ["Sites are numbered by element in the order of the structure's list, and are given only where an element's atoms differ by 0.05 e or more.", "A Bader charge is not an oxidation state: in a salt it's usually smaller, and in an alloy it also counts how the atoms share the space.", "Our own script averages the atoms' charges, and gives any maximum of the density on a bond between two like atoms of a non-metal or metalloid to those atoms.", "Electrons between the atoms, as in an electride, count as an atom's unless the density has a maximum there.", "The values leave out spin–orbit coupling.", "The remaining notes are on the crystal's structure and ground state.", "r²SCAN can give a metal moments that are too large, or that the real one lacks, and can choose the wrong order.", "r²SCAN's large moments on Mn made several metals' volumes over 5% too large in our tests."], "caution": "The crystal's structure or ground state is in some doubt; see the notes after the results.", "values": {"mean_charges_e": {"Mn": 0.65, "Ir": -1.43, "Si": 0.13}, "charges_of_unlike_sites_e": {"Mn1": 0.61, "Mn2": 0.69}, "mean_basin_volumes_Å3": {"Mn": 10.3, "Ir": 19.4, "Si": 12.8}}, "structure": {"cell": {"a": 3.867, "c": 7.065}, "sites": [["Mn", "2a", 0, 0, 0], ["Mn", "2c", 0, 0.5, 0.25], ["Ir", "2b", 0, 0, 0.5], ["Si", "2d", 0, 0.5, 0.75]], "relaxed_in": "r²SCAN", "starting_structure": "a calculated one from the Alexandria database"}, "ground_state": {"method": "r²SCAN", "program": "our DFT code", "energy_above_hull_meV_per_atom": 100, "magnetic_order": "antiferromagnetic", "kind_of_order_is_decided_in_this_method": false}, "notes_on_the_results": {"notes": ["The remaining notes are on the crystal's structure and ground state.", "The magnetic order is undecided, since the lowest states are too close to rank with confidence.", "In its magnetic order, a distortion strains the crystal by up to 1.9% and shifts atoms by up to 0.05 Å, which is averaged out in the structure that is given."]}, "run_times": {"this_property": ["Our DFT code, r²SCAN single point with Bader charges (8 atoms, 882 k-points, spin-polarised): 67 s on 16 vCPUs (Intel Xeon)."]}}